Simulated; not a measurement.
{"formula": "Cu10Te4S13", "space_group": "Cm", "property": "point defect", "of": {"defect": "F on S's site", "site": ["S", "4b", 0.3693, 0.3747, 0.5203]}, "method": {"name": "HSE06 supercell at one k-point, with the atoms held where r²SCAN left them after a search in PBEsol, and corrected for its size", "program": "VASP 6.6.1, with our DFT code for the band gap and the permittivities, and pydefect 0.10.1 for the correction"}, "notes": ["Only the nearest neighbours are listed, so longer bonds may be left out.", "The remaining notes are on the crystal's structure and ground state.", "r²SCAN puts Cu's and Ag's filled d levels too high, so such a compound's gap is typically 0.6 to 1.1 eV too narrow, and can close."], "caution": "Some of these results are doubtful; see the notes after them.", "structure": {"cell": {"a": 10.142, "b": 14.619, "c": 8.914, "beta": 124.49}, "sites": [["Cu", "2a", 0, 0, 0], ["Cu", "2a", 0.4311, 0, 0.9897], ["Cu", "4b", 0.0952, 0.3742, 0.7456], ["Cu", "4b", 0.2147, 0.2545, 0.4976], ["Cu", "4b", 0.3305, 0.1098, 0.2265], ["Cu", "4b", 0.3356, 0.3747, 0.2451], ["Te", "2a", 0.2112, 0, 0.5283], ["Te", "2a", 0.6991, 0, 0.4696], ["Te", "4b", 0.4698, 0.2646, 0.9831], ["S", "2a", 0.2286, 0, 0.02], ["S", "2a", 0.7419, 0, 0.7711], ["S", "2a", 0.9631, 0, 0.2229], ["S", "4b", 0.0781, 0.3867, 0.9921], ["S", "4b", 0.1995, 0.2363, 0.7438], ["S", "4b", 0.3419, 0.1263, 0.4807], ["S", "4b", 0.3693, 0.3747, 0.5203], ["S", "4b", 0.453, 0.2401, 0.2453]], "relaxed_in": "r²SCAN", "starting_structure": "a calculated one from the Open Quantum Materials Database"}, "values": {"host_band_gap_eV": 1.25}, "ground_state": {"method": "r²SCAN", "program": "our DFT code", "energy_above_hull_meV_per_atom": 19, "magnetic_order": "none"}, "notes_on_the_results": {"notes": ["Charges from +1 to −1 were calculated, in a supercell of 54 atoms whose images lie 10.1 Å apart. There, at one mean-value k-point, away from Γ, VASP relaxed 14 defect structures with PBEsol, and then, with r²SCAN, the best at each charge that the defect held. A relaxation stops, often at its first step in the second functional, once it is predicted to gain under 4 meV more in the first or 8 meV in the second, and that gain is counted. One that runs out of steps may have up to 50 meV left. The size correction (after Kumagai and Oba) uses a static permittivity of 12.5 to 13.7 by axis. Of three sites it is on the one that is lowest at a charge of +1, by 0.17 and 0.50 eV in PBEsol. Its other charges were started only there, and on another site its levels may differ. Of the eight sites that S has, only three were calculated.", "VASP then ran HSE06 on two of the defect's structures and on the perfect cell, with the atoms held. Those are the states that were stable in r²SCAN or might become so, and the hybrid hasn't tested any other charge. The valence-band top is the perfect cell's highest level, moved by r²SCAN's step from its k-point to the true top, and the gap of 1.2 eV is HSE06's by our DFT code. These values leave out spin–orbit coupling, which narrows the ground state's gap by 0.02 eV.", "As the Fermi level rises through the gap, the defect's charge seems to go from +1 to −1. (+1/−1) isn't settled: at a charge of 0, not every starting structure settled in the search for a distortion that traps its electron. Whatever that state's energy, the charges +1 and −1 cross 0.71 eV above the valence-band top and 0.54 eV below the conduction-band bottom, so the donor level is at least that deep. The charge of −1 may not be stable at all, since the state at a charge of 0 may lie lower.", "Counting from the valence-band top, the study from r²SCAN's energies, in the same gap, has (+1/−1) unsettled at 0.65 eV.", "At a charge of +1, it has 1 Te at 1.97 Å, where S had 2 Cu at 2.28 Å and 1 Te at 2.38 Å (of which 2 Cu are now 2.82 to 3.15 Å away), and lies 0.7 Å off the site. At a charge of −1, it has 2 Cu at 2.02 Å, where S had 2 Cu at 2.28 Å and 1 Te at 2.38 Å (of which 1 Te is now 3.09 Å away), and lies 0.8 Å off the site.", "Not every starting structure settled in the search for a distortion that traps an electron at a charge of +1, so a lower state at a charge of 0 may have been missed."], "on_the_method": {"known_error": "Twenty donors' levels were 0.13 eV from measured ones on average, but the eight deeper than 0.1 eV were 0.3 off and the worst 1.2."}}, "run_times": {"this_property": ["Our DFT code, HSE06 single point with band energies (27 atoms, 3×3×3 k-mesh, bands at 5 k-points): 6.3 min on 32 vCPUs (AMD EPYC).", "Our DFT code, r²SCAN single point with band energies (27 atoms, 32 k-points, bands at 4 k-points): 13 s on 16 vCPUs (AMD EPYC).", "Our DFT code, r²SCAN DFPT Γ-point phonons, permittivity and Born charges with their ground state (27 atoms, 45 k-points, 135-point k-mesh for the density and further k-points of its own for the field's response): 14 min on 16 vCPUs (AMD EPYC).", "pydefect, finite-size charge corrections, 17 runs: 2 to 3 s each on 4 vCPUs (AMD EPYC), summing to 37 s.", "Its runs, timed or not, include those on the perfect crystal, and the semilocal search for the defect's structures."]}}